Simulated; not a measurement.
{"formula": "Mn2(PO4)(P2O7)", "space_group": "P-1", "property": "Bader charges", "method": {"name": "r²SCAN+U (U = 1.7 eV on Mn), with Bader's analysis of the density", "program": "our DFT code", "known_error": "In our tests on over 100 crystals, our DFT code's and VASP's mean charges of an element differed by 0.01 e in the median, and by about 0.3 e at most, in perchlorates, where our DFT code's match a calculation with all the electrons."}, "notes": ["Sites are numbered by element in the order of the structure's list, and are given only where an element's atoms differ by 0.05 e or more.", "A Bader charge is not an oxidation state: in a salt it's usually smaller, and in an alloy it also counts how the atoms share the space.", "Our own script averages the atoms' charges, and gives any maximum of the density on a bond between two like atoms of a non-metal or metalloid to those atoms.", "The remaining notes are on the crystal's structure and ground state.", "In our tests on oxides, the gap in r²SCAN with a U missed measured ones by 0.5 eV on average, and was about as often too wide as too narrow.", "r²SCAN+U can choose the wrong magnetic order, or give one to a crystal that really has none.", "With a U, an order of the d orbitals can distort a crystal far more than it really does."], "values": {"mean_charges_e": {"Mn": 2.05, "P": 3.89, "O": -1.43}, "charges_of_unlike_sites_e": {"Mn1": 2.12, "Mn2": 1.98, "O1": -1.37, "O2": -1.3, "O3": -1.46, "O4": -1.4, "O5": -1.42, "O6": -1.41, "O7": -1.52, "O8": -1.38, "O9": -1.44, "O10": -1.48, "O11": -1.6}, "mean_basin_volumes_Å3": {"Mn": 7.3, "P": 2.8, "O": 14.6}}, "structure": {"cell": {"a": 7.084, "b": 7.151, "c": 8.616, "alpha": 72.28, "beta": 71.58, "gamma": 71.38}, "sites": [["Mn", "2i", 0.1134, 0.1412, 0.0357], ["Mn", "2i", 0.3671, 0.3787, 0.4613], ["P", "2i", 0.0447, 0.4657, 0.2436], ["P", "2i", 0.3196, 0.9407, 0.7129], ["P", "2i", 0.4622, 0.8392, 0.2101], ["O", "2i", 0.0374, 0.6337, 0.0823], ["O", "2i", 0.0543, 0.2589, 0.2103], ["O", "2i", 0.1384, 0.5045, 0.6102], ["O", "2i", 0.1378, 0.9696, 0.8734], ["O", "2i", 0.2444, 0.4529, 0.2817], ["O", "2i", 0.262, 0.8957, 0.1593], ["O", "2i", 0.2778, 0.1071, 0.5652], ["O", "2i", 0.3507, 0.2302, 0.9287], ["O", "2i", 0.3803, 0.7275, 0.6903], ["O", "2i", 0.4618, 0.68, 0.3745], ["O", "2i", 0.492, 0.0383, 0.2332]], "relaxed_in": "r²SCAN+U (U = 1.7 eV on Mn)", "starting_structure": "a calculated one from the Materials Project"}, "ground_state": {"method": "r²SCAN+U", "program": "our DFT code", "energy_above_hull_meV_per_atom": 40, "magnetic_order": "ferromagnetic"}, "notes_on_the_results": {"notes": ["The basins leave out 4% of the cell, where the density is under 0.001 electrons per bohr³.", "The remaining notes are on the crystal's structure and ground state.", "The crystal's relaxation began in space group C2/c with 32 atoms in the primitive cell, and didn't keep that symmetry.", "The gap depends on the magnetic order: on the k-points of the final runs in r²SCAN+U, an order with opposed spins at +5.8 meV per Mn has a gap about 0.5 eV wider than the given order's."]}, "run_times": {"this_property": ["Our DFT code, r²SCAN+U single point with Bader charges (64 atoms, 64 k-points, spin-polarised): 7.5 min on 16 vCPUs (AMD EPYC)."]}}